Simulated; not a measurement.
{"material": "amorphous SiO₂/largely crystalline HfO₂ with an oxide layer of 50% Tb and 50% W", "family": "dipole layers between amorphous silica and largely crystalline hafnia", "design": {"dopant": "W", "codopant": "Tb", "share": 50}, "added_cations_1e14_per_cm2": {"Tb": 3.63, "W": 3.63}, "method": "Learned potentials made this structure. NEP89 quenched the two films, and PET-MAD relaxed them, and then, with every mass set to 25 u, melted the middle of the stack at 5000 K, held it at 3200 K for 4.5 ps, cooled it to 1400 K in 9 ps and then to 100 K, and relaxed it. r²SCAN in our DFT code at 500 eV (PAW, Γ point, dipole correction) then relaxed it for up to 12 steps, towards 0.12 eV/Å. Atoms tagged 0 stayed where the potentials put them, and those tagged 2 moved as one body. The undoped stacks' and crystalline oxides' values were calculated beforehand in our DFT code, with the same PAW files. A threshold shift is the vacuum step of a blank, which is the same stack with a layer of HfO₂, less this stack's. The learned potential is poor for open 4f shells, so it melted Y in place of Tb, and only the DFT relaxation tells the two apart. There Tb is trivalent, with its 4f electrons held in the core, so their levels are left out of the gap.", "check_against_measurements": "This method missed its check: for six elements, differences between mean shifts were 0.32 V off, where 0.25 was allowed and predicting no change gives 0.44. That supports a large change's direction, and not its size. The other quantities are unchecked. No measured shift was compared for Tb. No measured shift was compared for W.", "limits": "There is no silicon channel, gate metal or fixed charge, and the layer was put at the interface by hand. The potentials have no explicit long-range electrostatics. PET-MAD's energies favour large dipoles more than r²SCAN's do, so it probably exaggerates differences between layers. The slab's free faces can set its gap. The melt's height is fixed by an assumed volume for each oxide, which the added thickness mostly repeats.", "note": "This is one small glass. Its step scatters from glass to glass by 0.6 to 1.2 V, depending on the layer, so only the mean of many is a prediction. A state's shares are as our DFT code divides it among the atoms, and another division would give other shares.", "caution": "Some of these results are doubtful; see the notes after them.", "zero_of_the_shifts": "The blank only adds HfO₂ to HfO₂, which should shift nothing, yet its vacuum step lies 0.26 ± 0.05 V from that of the stack with no layer, for an unknown cause. So the zero of these shifts is unsure by about that much, and those from the blank were mostly more negative than the measured ones. This layer's mean shift is negative from the blank and positive from the stack with no layer, so the calculation doesn't show which way it moves a threshold.", "threshold_shift_of_all_cells_V": {"mean": -0.208, "standard_error": 0.063, "cells": 125, "mean_from_the_stack_with_no_layer": 0.048}, "r2SCAN": {"vacuum_step_hafnia_less_silica_eV": -1.456, "slab_gap_eV": 3.587, "highest_filled_state_shares": {"O": 0.95, "Si": 0.03, "Hf": 0.0, "Tb": 0.01, "W": 0.0}, "lowest_empty_state_shares": {"O": 0.4, "Si": 0.0, "Hf": 0.02, "Tb": 0.02, "W": 0.56}, "threshold_shift_V": -0.137, "largest_force_left_eV_per_angstrom": 0.101, "dopants": {"Tb": {"effective_coordination_number": 6.05, "oxygen_bond_angstrom": 2.323, "share_of_its_oxygens_on_Si": 0.29, "share_of_its_oxygens_on_Hf": 0.33}, "W": {"effective_coordination_number": 4.15, "oxygen_bond_angstrom": 1.809, "share_of_its_oxygens_on_Si": 0.0, "share_of_its_oxygens_on_Hf": 0.39}}, "Si_O_Si_bridges": 46, "oxygens_on_one_Si": 4, "O_O_bonds": 0}, "structure_from_the_learned_potentials": {"cell_angstrom": [10.5, 10.5, 30.0], "elements": "O O O Si O O Si O O Si Si Si O O Si Si O Si O Si O Si Si Si O O Si O Si O O O Si Si O O Si O O Si O O Si O O O O O O O O O O Si O Si Si O O Si O O O O O O O O Si O O O O O O O Hf Hf Hf Hf Hf Hf O Hf O Hf O O O O Hf O Hf O O O Hf O O Hf O O O O O O Hf Hf O O O O Hf Hf O O O O O O O O O O Hf O O O O O Hf Hf Hf Hf O Hf O Hf O O O O O Hf O Tb O W W O O O Tb O O O O O O O O O O O Tb Tb O W W O", "tags": "10010000100000111011110111110010001010000100001011110011000110000111010121122221211111121222112222112211111121212121211121222121221122221212122111111111111111111111111111", "positions_angstrom": [[1.01, 10.345, 12.809], [1.394, 6.51, 7.453], [8.62, 4.161, 5.196], [0.534, 6.616, 11.122], [8.257, 10.079, 8.735], [5.277, 7.773, 5.668], [3.845, 8.242, 6.235], [9.301, 0.424, 6.634], [5.408, 8.153, 10.273], [4.896, 7.31, 8.946], [1.675, 0.043, 8.821], [8.517, 4.153, 8.324], [9.757, 8.275, 7.367], [2.667, 0.768, 7.784], [8.356, 10.152, 10.339], [6.928, 2.404, 11.119], [5.565, 2.335, 12.006], [6.628, 7.547, 6.521], [4.193, 6.03, 9.668], [2.415, 0.182, 11.954], [4.034, 2.108, 9.905], [7.613, 9.161, 14.124], [4.367, 3.67, 6.238], [6.569, 7.885, 11.381], [9.848, 10.091, 10.947], [9.863, 5.545, 11.616], [8.342, 5.145, 11.204], [0.446, 7.912, 12.072], [2.022, 5.938, 6.07], [6.277, 7.185, 8.088], [6.496, 8.476, 12.947], [3.202, 4.806, 6.104], [3.911, 0.792, 6.774], [8.727, 9.536, 7.285], [6.504, 2.71, 9.568], [3.847, 7.892, 7.839], [10.295, 9.36, 12.334], [3.892, 2.138, 5.816], [4.679, 3.568, 7.828], [0.535, 7.675, 8.174], [0.061, 2.708, 6.364], [7.836, 3.658, 11.706], [7.195, 4.681, 5.866], [7.486, 8.92, 6.454], [1.434, 8.998, 8.417], [0.747, 5.16, 5.354], [9.089, 9.09, 13.393], [3.81, 9.864, 5.993], [0.125, 7.046, 9.612], [7.65, 0.947, 11.038], [9.601, 5.862, 17.23], [7.801, 8.715, 10.802], [7.202, 4.192, 7.404], [10.064, 4.243, 6.015], [7.251, 6.329, 11.701], [3.673, 5.759, 11.222], [5.148, 2.332, 8.756], [7.341, 6.294, 5.805], [0.371, 0.977, 8.62], [4.032, 2.599, 11.455], [2.178, 10.497, 10.359], [2.702, 7.331, 5.481], [9.688, 4.899, 7.467], [8.979, 2.593, 8.44], [5.714, 4.137, 5.388], [2.061, 6.094, 11.247], [3.736, 4.169, 11.547], [8.267, 5.051, 9.612], [9.943, 1.676, 7.489], [4.652, 6.51, 12.267], [5.21, 1.019, 7.77], [3.443, 9.727, 12.712], [9.941, 0.823, 24.804], [5.967, 2.487, 16.537], [1.338, 1.672, 18.901], [1.192, 3.216, 22.788], [2.944, 4.633, 23.27], [1.191, 1.971, 24.376], [8.197, 7.215, 24.379], [10.12, 5.594, 19.3], [6.444, 4.634, 23.269], [8.198, 3.064, 20.6], [6.417, 1.888, 20.895], [8.121, 8.259, 20.643], [4.352, 5.42, 14.833], [2.973, 0.264, 19.46], [2.838, 5.697, 17.272], [8.203, 8.465, 22.797], [1.156, 9.676, 19.289], [1.193, 5.744, 22.989], [9.944, 9.879, 23.282], [1.195, 8.465, 22.796], [1.241, 2.992, 20.649], [6.407, 7.022, 21.03], [9.947, 8.512, 24.759], [2.943, 8.514, 24.752], [8.193, 1.968, 24.374], [2.941, 3.266, 24.744], [7.202, 8.047, 15.277], [6.394, 5.666, 19.463], [9.942, 3.264, 24.75], [4.692, 0.495, 22.986], [9.906, 9.582, 21.128], [1.242, 6.873, 19.109], [8.211, 9.727, 19.184], [7.579, 7.297, 18.864], [4.696, 8.165, 20.729], [2.964, 5.657, 19.4], [4.695, 5.748, 22.981], [1.247, 4.366, 19.173], [6.44, 3.265, 24.74], [2.935, 4.357, 21.11], [2.941, 9.882, 23.278], [6.46, 0.411, 19.512], [2.948, 6.071, 24.798], [6.476, 4.358, 21.108], [8.195, 0.492, 22.99], [9.976, 1.862, 20.757], [1.466, 0.628, 15.345], [7.509, 0.129, 14.71], [2.942, 0.825, 24.8], [6.483, 9.615, 21.148], [1.19, 0.493, 22.991], [4.69, 3.221, 22.786], [6.442, 9.882, 23.278], [9.799, 7.069, 20.656], [6.444, 6.071, 24.797], [4.708, 1.592, 18.93], [8.198, 3.216, 22.788], [8.195, 5.744, 22.986], [9.929, 0.38, 19.394], [4.683, 3.005, 20.654], [4.691, 1.971, 24.37], [4.696, 7.218, 24.376], [9.943, 6.069, 24.802], [9.944, 4.631, 23.274], [4.768, 9.554, 19.278], [1.194, 7.216, 24.38], [4.769, 6.944, 18.961], [6.446, 8.513, 24.75], [2.942, 9.548, 21.146], [4.694, 8.47, 22.794], [6.44, 0.825, 24.798], [1.149, 8.217, 20.664], [6.25, 0.02, 17.413], [6.137, 6.376, 13.898], [3.153, 2.551, 16.734], [4.568, 1.436, 16.816], [3.342, 6.513, 15.798], [10.083, 0.699, 17.292], [2.974, 1.822, 20.836], [8.211, 4.575, 19.168], [6.227, 8.267, 17.39], [4.696, 4.41, 19.218], [0.662, 3.063, 16.334], [8.496, 3.344, 16.504], [2.051, 7.347, 14.93], [4.491, 0.511, 15.299], [4.399, 7.966, 16.04], [6.606, 5.647, 17.138], [8.097, 1.706, 18.981], [2.977, 7.053, 20.882], [7.982, 5.385, 14.722], [3.004, 0.145, 17.427], [2.889, 9.6, 14.747], [7.921, 1.224, 16.526], [2.881, 1.742, 12.195], [8.188, 5.059, 16.462], [1.271, 1.563, 16.854], [9.98, 4.364, 21.068]]}, "structure_after_r2SCAN": {"cell_angstrom": [10.5, 10.5, 30.0], "elements": "O O O Si O O Si O O Si Si Si O O Si Si O Si O Si O Si Si Si O O Si O Si O O O Si Si O O Si O O Si O O Si O O O O O O O O O O Si O Si Si O O Si O O O O O O O O Si O O O O O O O Hf Hf Hf Hf Hf Hf O Hf O Hf O O O O Hf O Hf O O O Hf O O Hf O O O O O O Hf Hf O O O O Hf Hf O O O O O O O O O O Hf O O O O O Hf Hf Hf Hf O Hf O Hf O O O O O Hf O Tb O W W O O O Tb O O O O O O O O O O O Tb Tb O W W O", "tags": "10010000100000111011110111110010001010000100001011110011000110000111010121122221211111121222112222112211111121212121211121222121221122221212122111111111111111111111111111", "positions_angstrom": [[0.995, 10.272, 12.805], [1.394, 6.51, 7.453], [8.62, 4.161, 5.196], [0.446, 6.59, 11.092], [8.257, 10.079, 8.735], [5.277, 7.773, 5.668], [3.845, 8.242, 6.235], [9.301, 0.424, 6.634], [5.39, 8.166, 10.257], [4.896, 7.31, 8.946], [1.675, 0.043, 8.821], [8.517, 4.153, 8.324], [9.757, 8.275, 7.367], [2.667, 0.768, 7.784], [8.331, 10.142, 10.335], [6.891, 2.378, 11.125], [5.524, 2.331, 12.004], [6.628, 7.547, 6.521], [4.16, 6.032, 9.641], [2.415, 0.113, 11.941], [4.028, 2.068, 9.89], [7.507, 9.129, 14.016], [4.367, 3.67, 6.238], [6.577, 7.849, 11.316], [9.815, 10.122, 10.962], [9.775, 5.552, 11.623], [8.263, 5.124, 11.208], [0.383, 7.894, 12.032], [2.022, 5.938, 6.07], [6.277, 7.185, 8.088], [6.435, 8.432, 12.863], [3.202, 4.806, 6.104], [3.911, 0.792, 6.774], [8.727, 9.536, 7.285], [6.494, 2.704, 9.573], [3.847, 7.892, 7.839], [10.24, 9.337, 12.318], [3.892, 2.138, 5.816], [4.679, 3.568, 7.828], [0.535, 7.675, 8.174], [0.061, 2.708, 6.364], [7.804, 3.623, 11.705], [7.195, 4.681, 5.866], [7.486, 8.92, 6.454], [1.434, 8.998, 8.417], [0.747, 5.16, 5.354], [9.036, 9.076, 13.386], [3.81, 9.864, 5.993], [0.063, 7.04, 9.585], [7.578, 0.904, 11.04], [9.304, 5.661, 16.95], [7.827, 8.672, 10.772], [7.202, 4.192, 7.404], [10.064, 4.243, 6.015], [7.124, 6.283, 11.602], [3.568, 5.719, 11.159], [5.148, 2.332, 8.756], [7.341, 6.294, 5.805], [0.371, 0.977, 8.62], [3.996, 2.563, 11.436], [2.162, 10.47, 10.354], [2.702, 7.331, 5.481], [9.688, 4.899, 7.467], [8.979, 2.593, 8.44], [5.714, 4.137, 5.388], [1.953, 6.02, 11.176], [3.661, 4.127, 11.468], [8.248, 5.028, 9.614], [9.943, 1.676, 7.489], [4.466, 6.52, 12.224], [5.21, 1.019, 7.77], [3.373, 9.597, 12.698], [9.587, 0.466, 24.486], [5.548, 2.389, 16.48], [1.018, 1.338, 18.593], [0.838, 2.859, 22.47], [2.59, 4.276, 22.951], [0.838, 1.614, 24.058], [7.844, 6.858, 24.061], [9.756, 5.272, 18.986], [6.09, 4.278, 22.95], [7.846, 2.75, 20.298], [6.069, 1.56, 20.639], [7.779, 7.934, 20.325], [3.826, 5.162, 14.441], [2.63, -0.091, 19.1], [2.54, 5.432, 16.988], [7.849, 8.108, 22.478], [0.794, 9.34, 18.921], [0.839, 5.387, 22.67], [9.59, 9.523, 22.964], [0.841, 8.108, 22.478], [0.892, 2.647, 20.346], [6.062, 6.675, 20.742], [9.594, 8.155, 24.44], [2.589, 8.157, 24.434], [7.839, 1.612, 24.056], [2.587, 2.909, 24.426], [7.097, 8.078, 15.214], [6.044, 5.331, 19.186], [9.588, 2.908, 24.431], [4.338, 0.138, 22.667], [9.537, 9.247, 20.777], [0.891, 6.537, 18.812], [7.813, 9.388, 18.793], [7.26, 6.922, 18.588], [4.348, 7.813, 20.414], [2.613, 5.316, 19.089], [4.341, 5.391, 22.663], [0.881, 4.023, 18.856], [6.087, 2.908, 24.422], [2.574, 4.005, 20.792], [2.587, 9.525, 22.96], [6.094, 0.121, 19.246], [2.594, 5.714, 24.479], [6.125, 4.024, 20.801], [7.841, 0.135, 22.672], [9.628, 1.516, 20.406], [1.144, 0.678, 15.16], [7.279, 0.124, 14.47], [2.589, 0.468, 24.482], [6.156, 9.281, 20.838], [0.837, 0.136, 22.673], [4.336, 2.864, 22.467], [6.089, 9.526, 22.959], [9.449, 6.737, 20.351], [6.091, 5.714, 24.478], [4.334, 1.258, 18.744], [7.845, 2.859, 22.47], [7.842, 5.388, 22.667], [9.567, 0.054, 19.039], [4.306, 2.657, 20.357], [4.338, 1.614, 24.052], [4.342, 6.861, 24.057], [9.59, 5.713, 24.483], [9.591, 4.274, 22.955], [4.495, 9.194, 18.962], [0.841, 6.86, 24.062], [4.442, 6.602, 18.665], [6.092, 8.156, 24.431], [2.597, 9.204, 20.783], [4.34, 8.113, 22.475], [6.087, 0.468, 24.48], [0.796, 7.886, 20.329], [5.822, -0.112, 17.092], [5.785, 6.44, 13.925], [2.708, 2.264, 16.723], [4.243, 1.196, 16.586], [3.001, 6.276, 15.51], [9.698, 0.634, 17.018], [2.588, 1.454, 20.544], [7.842, 4.244, 18.85], [5.957, 8.071, 17.184], [4.353, 4.076, 18.928], [0.162, 3.106, 16.099], [8.026, 3.287, 15.88], [1.724, 7.276, 14.798], [4.132, 0.592, 14.939], [4.296, 7.565, 15.638], [6.302, 5.585, 16.511], [7.715, 1.399, 18.704], [2.629, 6.708, 20.568], [7.868, 5.517, 14.269], [2.918, -0.323, 17.07], [2.534, 9.511, 14.683], [7.548, 1.197, 16.301], [2.882, 1.669, 12.192], [7.937, 5.024, 15.967], [0.844, 1.635, 16.608], [9.615, 4.018, 20.754]]}, "notes_on_the_results": {"known_limit": "Where our DFT code holds a lanthanide's 4f shell in the core, it uses pslibrary's PAW files with an added f projector. That projector was set by agreement with VASP, so a repeat in VASP isn't wholly independent. "}, "run_times": ["melt and quench of 2 cells with the learned potential PET-MAD, 64 runs (170 atoms): 2,822 to 5,839 s each on 4 vCPUs (AMD EPYC, Intel Xeon).", "r²SCAN relaxation in our DFT code, 128 runs (170 atoms): 163 to 1,241 s each on 16 vCPUs (AMD EPYC, Intel Xeon).", "HSE06 single point in our DFT code, 3 runs (170 atoms): 606 to 1,069 s each on 16 vCPUs (AMD EPYC, Intel Xeon)."]}